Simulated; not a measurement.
{"formula": "HfZrN", "space_group": "P3m1", "property": "surface energy and work function", "of": {"face": "(1 0 -1 0)", "terminations": ["half a plane of Zr, with N at 0.94 Å beneath it as cut", "half a plane of Zr, with Hf at 0.94 Å beneath it as cut"]}, "method": {"name": "r²SCAN on a slab", "program": "dft", "known_error": "In our r²SCAN tests on four faces of Fe and Ni, work functions were 0.25 to 1.0 eV too low, and Fe's mean surface energy matched measurement; other magnets' are untested."}, "notes": ["The slab was started in the crystal's magnetic order, and no other was tried at the face.", "The surface stress is rough: in our test on one face of a metal, it went from 0.8 to 1.9 N/m with the mesh and the thickness.", "The cut leaves half of one plane on each side, and a face that ends in a whole plane can have very different values.", "The slab's two sides differ, so its energy and stress are their means, and any pair of numbers is in the order of the terminations.", "The slab is bare and stoichiometric. A learned potential (PET-OMat) chose its cut and starting positions, from which r²SCAN relaxed it, with its middle held. A reconstruction may have been missed, and no other thickness was tried.", "The values leave out spin–orbit coupling."], "caution": "The crystal's structure or ground state is in some doubt; see the notes after the results.", "structure": {"cell": {"a": 3.255, "c": 5.215}, "sites": [["Hf", "1a", 0, 0, 0], ["Zr", "1b", "1/3", "2/3", 0.4882], ["N", "1c", "2/3", "1/3", 0.2364]], "relaxed_in": "r²SCAN", "starting_structure": "a calculated one from the Alexandria database", "slab": {"atoms": 24, "thickness_A": 11.3, "surface_cell": {"a": 3.25, "b": 10.43, "gamma": 90.0}}}, "values": {"mean_surface_energy_J_per_m2": 2.34, "work_function_eV": [3.74, 3.68], "mean_tensile_surface_stress_averaged_over_directions_N_per_m": 1.5, "outer_atoms_move_out_from_slab_middle_A": [{"Zr": -0.12}, {"Zr": -0.09}]}, "ground_state": {"method": "r²SCAN", "program": "dft", "energy_above_hull_meV_per_atom": 20, "magnetic_order": "ferromagnetic", "kind_of_order_is_decided_in_this_method": false}, "notes_on_the_results": {"notes": ["The cut breaks 17.7 Hf–Zr (3.16 to 3.26 Å), 11.8 Hf–Hf (3.25 Å), 11.8 Zr–Zr (3.25 Å), 8.8 Zr–N (2.29 Å) and 5.9 Hf–N (2.25 Å) bonds per nm², for the two new faces together.", "Another cut of this face gives 2.45 J/m², as the mean of its two sides.", "The remaining notes are on the crystal's structure and ground state.", "DFT often gives a metal weak moments that the real one lacks, so this one's may not be real."]}, "run_times": {"this_property": ["The learned potential PET-OMat, first guess at the structure, which DFT may not use (3 atoms): 7 s on 4 vCPUs (Intel Xeon).", "The learned potential PET-OMat, screening and relaxations of candidate slabs, 3 runs (at most 96 atoms): from 25 s (1 face) to 68 s (12 faces) on 16 vCPUs (AMD EPYC), summing to 2.0 min.", "r²SCAN relaxation in a fixed cell, 2 runs (spin-polarised, cell with vacuum): 84 s (9 atoms, 144 k-points, 4 steps) and 2.4 min (15 atoms, 72 k-points, 5 steps) on 4 vCPUs.", "r²SCAN relaxation in a fixed cell, 2 runs (spin-polarised, cell with vacuum, 5 steps): 46 s (12 atoms, 84 k-points) and 3.9 min (24 atoms, 48 k-points) on 16 vCPUs (AMD EPYC).", "r²SCAN single point, 8 runs (spin-polarised): from 38 s (3 atoms, 3,757 k-points) to 8.8 min (15 atoms, 153 k-points, cell with vacuum) on 4 vCPUs, summing to 29 min.", "r²SCAN single point, 4 runs (spin-polarised): from 57 s (12 atoms, 187 k-points, cell with vacuum) to 5.1 min (24 atoms, 102 k-points, cell with vacuum) on 16 vCPUs (AMD EPYC), summing to 9.4 min.", "Together these used 6.5 vCPU-hours.", "These runs were for 4 cuts of its faces together."]}}